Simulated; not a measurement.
{"formula": "Co5CrO12", "space_group": "P-1", "property": "refractive index and optical absorption", "method": {"name": "r²SCAN+U+rVV10 by independent particles, moved to HSE06's gap, without excitons, local fields, phonons or spin–orbit coupling", "program": "dft", "known_error": "We have no test on magnets, and in our tests on 54 other crystals with direct gaps over 1.2 eV, it missed the refractive index measured below the gap by 3% on average."}, "notes": ["The onsets share the error of HSE06's gap. In our tests on 44 magnetic insulators of 3d metals, HSE06 missed the measured gap, mostly an edge of absorption, by 0.7 eV on average, and was usually too wide.", "The remaining notes are on the crystal's structure and ground state.", "In our tests on oxides, the gap in r²SCAN with a U missed measured ones by 0.5 eV on average, and was about as often too wide as too narrow.", "r²SCAN+U+rVV10 can choose the wrong magnetic order, or give one to a crystal that really has none.", "With a U, an order of the d orbitals can distort a crystal far more than it really does."], "caution": "Some of these results are doubtful; see the notes after them.", "structure": {"cell": {"a": 4.851, "b": 4.851, "c": 8.863, "alpha": 84.59, "beta": 79.83, "gamma": 61.06}, "sites": [["Co", "1a", 0, 0, 0], ["Co", "2i", 0.1665, 0.6665, 0.5], ["Co", "2i", 0.3333, 0.3334, 0.0001], ["Cr", "1f", 0.5, 0, 0.5], ["O", "2i", 0.0341, 0.668, 0.894], ["O", "2i", 0.1241, 0.3394, 0.6095], ["O", "2i", 0.1961, 0.0064, 0.3917], ["O", "2i", 0.2995, 0.6654, 0.106], ["O", "2i", 0.3674, 0.0015, 0.8936], ["O", "2i", 0.4703, 0.66, 0.6083]], "relaxed_in": "r²SCAN+U+rVV10 (U = 2.3 eV on Co and 1 eV on Cr)", "starting_structure": "a calculated one from the Alexandria database"}, "values": {"refractive_index_at_long_wavelengths": 2.75, "electronic_permittivity": 7.55, "refractive_index_at_589_nm": 3.04, "refractive_index_at_589_nm_by_polarisation": {"perpendicular to the ab plane": 2.48, "at 59° from a": 3.26, "at 30° from b": 3.31}, "birefringence_at_long_wavelengths": 0.681, "birefringence_at_589_nm": 0.832, "abbe_number": null, "onset_of_direct_absorption_at_1_per_μm_eV": 2.46, "onset_above_band_gap_eV": 0.3, "onset_of_direct_absorption_at_10_per_μm_eV": 3.07, "direct_absorption_at_589_nm_per_μm": 0, "efficiency_of_an_ideal_solar_cell_0.5_μm_thick_by_direct_absorption_percent": 11.9}, "ground_state": {"method": "r²SCAN+U+rVV10", "program": "dft", "energy_above_hull_meV_per_atom": 224, "magnetic_order": "antiferromagnetic", "kind_of_order_is_decided_in_this_method": false}, "notes_on_the_results": {"notes": ["Every transition is moved up by 1.33 eV, which makes the least direct gap 2.31 eV, as in HSE06. The band gap in HSE06 is 2.16 eV, and without phonons nothing is absorbed between the two. The calculated cell, of 36 atoms, is nearly 6 copies of a smaller one, whose bands it folds together, so the least direct gap here may be an indirect gap of that smaller cell.", "The transition across r²SCAN+U+rVV10's least direct gap is forbidden or nearly so: its Kane energy 2|p|²/m is under 0.01 eV. The first transition at that point whose mean Kane energy is 1 eV or more lies 2.14 eV higher.", "Some polarisation reaches 1 per μm at 2.44 eV, and at 2.67 eV all of them do, a spread of 0.24 eV. The first polarisation lies at 60° from c and the last at 47° from c, 74° apart.", "Up to 9 eV, the mean ε₂, smoothed by 0.1 eV, has a peak of 11 at 4.6 eV.", "The mean index rises by 0.3420 from 656 to 486 nm, for an Abbe number of 6.0, which doesn't count, since the crystal absorbs at or near those wavelengths.", "Sunlight (AM1.5G) offers 11.3 mA/cm² above the band gap of 2.16 eV, of which a film 500 nm thick on a mirror, with no reflection at its front, absorbs 7.0 by direct transitions. With only the radiative loss of a perfect absorber with that gap, a film's efficiency would be 11.9%. That is as uncertain as the absorption near the edge.", "The shift exceeds the gap that it corrects, so the strength of the absorption near the edge is uncertain. Where that absorption is strong, the index is uncertain too, even at long wavelengths. In a magnet one shift for all transitions is crude, and those within an ion's own shell, which colour many such crystals, are missing. Local fields would lower the index and the absorption most for light polarised perpendicular to its layers. In our tests on four layered semiconductors, that index less the one within the layers was 0.2 to 0.6 too high, so a large birefringence may be half the real one, and a small one many times too small or of the wrong sign.", "The remaining notes are on the crystal's structure and ground state.", "The crystal's relaxation began in space group C2/m with 18 atoms in the primitive cell, and didn't keep that symmetry.", "The magnetic order is undecided, since the lowest states are too close to rank with confidence.", "In rougher runs, whose k-points may differ, another magnetic order lies only 0.3 meV per Co or Cr atom below the one that is given, and has a gap in r²SCAN+U+rVV10 that is about 0.3 eV narrower."]}, "run_times": {"this_property": ["HSE06 single point with band energies (36 atoms, 30 k-points, bands at 11 k-points, spin-polarised): 2.0 min on 32 vCPUs (AMD EPYC).", "r²SCAN+U+rVV10 single point with independent-particle optics (36 atoms, 128 k-points, 319 bands, k·p interpolation between the k-points, spin-polarised): 4.7 min on 16 vCPUs (AMD EPYC).", "r²SCAN+U+rVV10 single point with independent-particle optics (36 atoms, 128 k-points, 1 k-point for the optics, 104 empty bands, spin-polarised): 4.8 min on 16 vCPUs (AMD EPYC).", "Together these used 3.6 vCPU-hours."]}}